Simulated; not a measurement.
{"formula": "Ir3Si5", "space_group": "P2_1/c", "property": "point defect", "of": {"defect": "N on Si's site", "site": ["Si", "4e", 0.4473, 0.2197, 0.3066]}, "method": {"name": "DD-RSH-CAM supercell at one k-point, with the atoms held where r²SCAN left them after a search in PBEsol, and corrected for its size", "program": "VASP 6.6.1, with our DFT code for the band gap and the permittivities, and pydefect 0.10.1 for the correction", "known_error": "Seventeen donors' levels were 0.19 eV from measured ones on average, but the six deeper than 0.1 eV were 0.4 off and the worst 1.7."}, "notes": ["Only the nearest neighbours are listed, so longer bonds may be left out.", "The remaining notes are on the crystal's structure and ground state.", "In an intermetallic compound, boride, carbide or silicide of a transition metal, the gap in r²SCAN can be too wide as well as too narrow."], "structure": {"cell": {"a": 6.427, "b": 14.223, "c": 11.563, "beta": 116.51}, "sites": [["Ir", "4e", 0.0491, 0.2475, 0.2557], ["Ir", "4e", 0.0801, 0.5432, 0.2725], ["Ir", "4e", 0.2332, 0.6642, 0.9941], ["Ir", "4e", 0.236, 0.6662, 0.6329], ["Ir", "4e", 0.4283, 0.0983, 0.1111], ["Ir", "4e", 0.4324, 0.0933, 0.6033], ["Si", "4e", 0.0482, 0.1495, 0.0912], ["Si", "4e", 0.0732, 0.1573, 0.4316], ["Si", "4e", 0.1339, 0.1094, 0.6716], ["Si", "4e", 0.1387, 0.1133, 0.8912], ["Si", "4e", 0.2569, 0.5105, 0.924], ["Si", "4e", 0.2587, 0.5123, 0.7052], ["Si", "4e", 0.328, 0.5566, 0.165], ["Si", "4e", 0.3507, 0.5627, 0.5086], ["Si", "4e", 0.3827, 0.7482, 0.8562], ["Si", "4e", 0.4473, 0.2197, 0.3066]], "relaxed_in": "r²SCAN", "starting_structure": "a calculated one from the Materials Project"}, "values": {"host_band_gap_eV": 1.31, "stable_charges": null, "transition_levels": [{"charges": "+1/-1", "above_valence_band_eV": null, "below_conduction_band_eV": null}, {"charges": "-1/-3", "above_valence_band_eV": 1.01, "below_conduction_band_eV": 0.3}]}, "ground_state": {"method": "r²SCAN", "program": "our DFT code", "energy_above_hull_meV_per_atom": 0, "magnetic_order": "none"}, "notes_on_the_results": {"notes": ["Charges from +1 to −3 were calculated, in a supercell of 128 atoms whose images lie 11.6 Å apart. There, at one mean-value k-point, away from Γ, VASP relaxed 21 defect structures with PBEsol, and then, with r²SCAN, the best at each charge that the defect held. A relaxation stops, often at its first step in the second functional, once it is predicted to gain under 4 meV more in the first or 8 meV in the second, and that gain is counted. One that runs out of steps may have up to 50 meV left. The size correction (after Kumagai and Oba) uses a static permittivity of 29 to 33 by axis. Of three sites it is on the one that is lowest at a charge of +1, by 0.57 and 0.69 eV in PBEsol. Its other charges were started only there, and on another site its levels may differ. Of the ten sites that Si has, only three were calculated.", "VASP then ran DD-RSH-CAM on four of the defect's structures and on the perfect cell, with the atoms held. Those are the states that were stable in r²SCAN or might become so, and the hybrid hasn't tested any other charge. The valence-band top is the perfect cell's highest level, moved by r²SCAN's step from its k-point to the true top, and the gap of 1.3 eV is DD-RSH-CAM's by our DFT code. These values leave out spin–orbit coupling, which narrows the ground state's gap by 0.06 eV. DD-RSH-CAM's share of exact exchange falls from 100% at short range to 6% at long range, which is the inverse of the crystal's electronic permittivity, and is half way between at 0.3 Å. Where a band edge is made of d levels whose shell isn't full, DD-RSH-CAM's gap can be far too wide: by 1 to 3 eV in the monoxides from MnO to NiO (Liu et al., 2020, J. Phys.: Condens. Matter 32, 015502). In our tests it is 0.7 eV too wide in TiO₂, whose shell is empty, and in LiCoO₂, whose cobalt has no moment, it is 6.5 eV where HSE06 gives 4.2.", "As the Fermi level rises through the gap, the defect's charge seems to go from +1 to −1, then −3. (+1/−1) isn't settled: at a charge of 0, its hole might trap itself in so polar a crystal, and no distortion that would trap it was calculated. Whatever that state's energy, the charges +1 and −1 cross 0.22 eV above the valence-band top and 1.09 eV below the conduction-band bottom, so the acceptor level is at least that deep. The charge of +1 may not be stable at all, since the state at a charge of 0 may lie lower. (−1/−3) lies 1.01 eV above the valence-band top and 0.30 eV below the conduction-band bottom. It takes more than one electron at once, but there the charge −2 lies 0.01 eV higher, so near that a negative U isn't shown.", "Counting from the valence-band top, the study from r²SCAN's energies, in HSE06's gap of 1.5 eV, has (+1/−1) unsettled at 0.48 eV; (−1/−2) at 1.20 eV; (−2/−3) at 1.29 eV. That puts (−1/−2) 0.30 eV and (−2/−3) 0.21 eV below HSE06's conduction-band bottom. Not all of that study's levels are settled.", "At a charge of +1, it has 3 Ir at 2.03 to 2.11 Å, where Si had 4 Ir at 2.39 to 2.80 Å and 3 Si at 2.60 to 2.84 Å, and lies 0.7 Å off the site. At a charge of −1, it has 1 Si at 1.74 Å and 3 Ir at 2.23 to 2.27 Å, where Si had 4 Ir at 2.39 to 2.80 Å and 3 Si at 2.60 to 2.84 Å, and lies 0.5 Å off the site, and one Si atom has moved 1.4 Å towards the defect's site. At a charge of −3, it has 2 Si at 1.83 Å and 1 Ir at 2.22 Å, where Si had 4 Ir at 2.39 to 2.80 Å and 3 Si at 2.60 to 2.84 Å, and lies 1.5 Å off the site."]}, "run_times": {"this_property": ["Our DFT code, r²SCAN DFPT permittivity and Born charges with their ground state (64 atoms, 36 k-points, further k-points of its own for the field's response): 6.7 min on 16 vCPUs (AMD EPYC).", "Our DFT code, RPA@r²SCAN dielectric matrix at one q-point with its ground state (64 atoms, 2 k-points, 3,946 empty bands, 100 eV screening cutoff): 11 min on 16 vCPUs (AMD EPYC).", "Our DFT code, DD-RSH-CAM single point (64 atoms, 6 k-points): 4.6 min on 32 vCPUs (AMD EPYC).", "Our DFT code, DD-RSH-CAM's screened stand-in single point with band energies (64 atoms, 6 k-points, bands at 3 k-points): 6.0 min on 32 vCPUs (AMD EPYC).", "Our DFT code, r²SCAN single point (64 atoms, 12 k-points): 14 s on 16 vCPUs (AMD EPYC).", "Our DFT code, HSE06 single point with band energies (64 atoms, 6 k-points, bands at 3 k-points): 5.0 min on 32 vCPUs (AMD EPYC).", "Our DFT code, r²SCAN single point with band energies (64 atoms, 24 k-points, bands at 4 k-points): 25 s on 16 vCPUs (AMD EPYC).", "Our DFT code, r²SCAN DFPT Γ-point phonons, permittivity and Born charges with their ground state (64 atoms, 36 k-points, further k-points of its own for the field's response): 37 min on 16 vCPUs (AMD EPYC).", "pydefect, finite-size charge corrections, 26 runs: 2 to 3 s each on 4 vCPUs, summing to 56 s.", "Its runs, timed or not, include those on the perfect crystal, and the semilocal search for the defect's structures."]}}